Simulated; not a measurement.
{"formula": "As2O5", "space_group": "P2_12_12_1", "property": "point defect", "of": {"defect": "Cl on O's site", "site": ["O", "4a", 0.2109, 0.2233, 0.2525]}, "method": {"name": "r²SCAN supercell at one k-point, searched from several starting structures in PBEsol, corrected for its size, and set against HSE06's band edges", "program": "VASP 6.6.1, with our DFT code for the band edges and the permittivity, and pydefect 0.10.1 for the correction"}, "notes": ["The remaining notes are on the crystal's structure and ground state.", "The gap in r²SCAN is typically 20 to 30% too narrow, by our tests."], "caution": "Some of these results are doubtful; see the notes after them.", "structure": {"cell": {"a": 4.643, "b": 8.49, "c": 8.692}, "sites": [["As", "4a", 0.1156, 0.0326, 0.284], ["As", "4a", 0.1221, 0.6528, 0.902], ["O", "4a", 0.0492, 0.0049, 0.4748], ["O", "4a", 0.0965, 0.3161, 0.5408], ["O", "4a", 0.1392, 0.1088, 0.7538], ["O", "4a", 0.1755, 0.52, 0.3306], ["O", "4a", 0.2109, 0.2233, 0.2525]], "relaxed_in": "r²SCAN", "starting_structure": "a measured one from the Crystallography Open Database"}, "values": {"host_band_gap_eV": 3.77, "stable_charges": null, "transition_levels": [{"charges": "+1/0", "above_valence_band_eV": null, "below_conduction_band_eV": null}, {"charges": "0/-1", "above_valence_band_eV": null, "below_conduction_band_eV": null}], "formation_energy_with_fermi_level_at_valence_band_top_eV": {"+1": 0.0, "0": null, "-1": 6.43}, "formation_energy_with_fermi_level_in_mid_gap_eV": null, "growth_for_these_energies": {"chemical_potentials_from_elements_at_0_K_eV": {"Cl": -1.2, "O": -1.03}, "in_equilibrium_with": ["Cl₂ gas at 1000 K and 1 bar", "solid AsO₂ from the Materials Project"]}, "unpaired_electrons": {"+1": 0, "0": 1, "-1": 0}}, "ground_state": {"method": "r²SCAN", "program": "our DFT code", "energy_above_hull_meV_per_atom": 0, "magnetic_order": "none"}, "notes_on_the_results": {"notes": ["Charges from +1 to −1 were calculated, in a supercell of 84 atoms whose images lie 9.7 Å apart. There, at one mean-value k-point, away from Γ, VASP relaxed 14 defect structures with PBEsol, and then, with r²SCAN, the best at each charge that the defect held. A relaxation stops, often at its first step in the second functional, once it is predicted to gain under 4 meV more in the first or 8 meV in the second, and that gain is counted. One that runs out of steps may have up to 50 meV left. The size correction (after Kumagai and Oba) uses a static permittivity of 7.9 to 10.5 by axis. Of three sites it is on the one that is lowest at a charge of +1, by 0.10 and 0.36 eV in PBEsol. Its other charges were started only there, and on another site its levels may differ. Of the five sites that O has, only three were calculated.", "Aligned by the mean electrostatic potential, HSE06's valence-band top lies 0.91 eV below r²SCAN's, and its conduction-band bottom 0.38 eV above r²SCAN's, whose gap is 2.48 eV with the supercell's settings. Unless it is said below, a deep level stays put while those edges move, so its depth changes by that edge's shift.", "The charges' crossing (+1/−1) lies 3.21 eV above the valence-band top.", "At a charge of +1, it has 2 As at 2.13 to 2.58 Å and 1 O at 2.60 Å, where O had 2 As at 1.70 to 1.84 Å and 1 O at 2.45 Å, and lies 0.7 Å off the site. At a charge of −1, it has 1 As at 2.15 Å, where O had 2 As at 1.70 to 1.84 Å (of which 1 As is now 3.16 Å away), and lies 0.3 Å off the site, and one As atom has moved 1.6 Å away from the defect's site. At a charge of 0 the defect has the localised electron. 30% of its orbital is on one As, with 41% in all on four O and 8% on one Cl nearby. The As's 5 bonds to O, of 1.75 to 1.84 Å, lengthen by between 0.03 and 0.11 Å, and its bond to Cl, of 2.58 Å, lengthens by 0.24 Å. At one O, the angle between its two bonds closes from 142° to 133°.", "By these energies the crystal can't form from O₂ at 1000 K and 1 bar (−1.10 eV for O), so the growth that needs the least of that gas is taken, whether or not it is the best.", "The following capture's numbers are only for information, and aren't settled, since the energy of one of its two charges isn't. At a charge of 0 the defect can capture a hole from the valence-band top, which frees 2.87 eV. The atoms then move, by 3.4 amu^½ Å in mass-weighted distance, and give 1.31 eV to phonons, so the emission peaks at 1.56 eV. Of that relaxation, 0.34 eV is the correction for the cell's size, mostly for the ions' polarisation beyond it. The motion and its forces are only those within the cell. By the forces that set off that motion, the phonons' mean energy is 70 meV, and so the Huang–Rhys factor is 19. That makes the band 0.71 eV wide at half its height in the cold, and 0.76 eV at 300 K. The two states' parabolas cross 0.47 eV up, which is the classical barrier to capture without light. Any error in HSE06's gap passes into these energies.", "At a charge of 0 the electron is loosely trapped. In our tests such ones came out up to 1.1 eV deeper than in HSE06, so that charge's energy and levels aren't settled. That charge may be the lowest in mid-gap, so the energy there isn't settled.", "These numbers aren't settled, and are only for information. The charges that came out stable are +1, 0 and −1. With the Fermi level at the valence-band top, the formation energy came out at 2.88 eV at a charge of 0. A localised carrier's energy is from an orbital of the distorted cell without it, and moves with its band edge from r²SCAN to HSE06. Counted from the valence-band top, the runs put the level (+1/0) at 2.88 eV and the level (0/−1) at 3.55 eV. In mid-gap the formation energy came out at 1.89 eV.", "The supercell's shape and volume were held, and the strain around this Cl reaches its images, so the formation energies may be too high or too low.", "Only the nearest neighbours are listed, so longer bonds may be left out. HSE06 often makes so wide a gap too narrow, by a few tenths of an eV or, in the widest, by over 2 eV, so levels may lie further from one edge or both than is given, and one just inside the true gap may be missed. The edges' error also passes into the formation energies of charged states, and of those with a shallow or localised carrier."], "on_the_method": {"known_error": "Twenty donors' levels were 0.15 eV from measured ones on average, but the seven deeper than 0.1 eV were 0.4 off and the worst 1.4; formation energies were 0.5 eV off for Schottky and Frenkel pairs, nearly all in halides, and a like calculation of neutral oxygen vacancies was 0.8 eV off."}}, "run_times": {"this_property": ["Our DFT code, r²SCAN single point (28 atoms, 45 k-points): 20 s on 4 vCPUs (Intel Xeon).", "Our DFT code, HSE06 single point (28 atoms, 45 k-points): 86 s on 16 vCPUs (AMD EPYC).", "Our DFT code, r²SCAN single point with band energies (28 atoms, 72 k-points, bands at 4 k-points): 37 s on 4 vCPUs (Intel Xeon).", "Our DFT code, r²SCAN DFPT Γ-point phonons, permittivity and Born charges with their ground state (28 atoms, 54 k-points, further k-points of its own for the field's response): 2.8 min on 16 vCPUs (AMD EPYC).", "pydefect, finite-size charge corrections, 19 runs: 2 to 4 s each on 4 vCPUs (AMD EPYC), summing to 48 s.", "Its runs, timed or not, include those on the perfect crystal, and any on an element, but not those behind its hull of competing phases."]}}